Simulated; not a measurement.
{"formula": "La3Si2", "space_group": "Immm", "property": "optical response and colour of a metal", "method": {"name": "r²SCAN", "program": "dft", "known_error": "In our tests on 21 metals, its reflectance near 633 nm missed the measured one by 4 percentage points in the median, but by 19 to 28 in copper, TiN and AuAl₂, and in an earlier test by 38 in VN."}, "notes": ["The spectrum is that of independent particles, without local fields or spin–orbit coupling. The free electrons' damping isn't calculated, but taken as 0.1 eV. The transitions between bands are smeared by 0.1 eV, and their lifetimes, which would smooth peaks and dips, are left out.", "A reflectance is a flat surface's at normal incidence, and the colour is that of its mirror reflection in daylight. They and ε are means over polarisations. The film is free-standing and has that mean ε, and the sunlight is AM1.5G. The sphere is far smaller than the wavelength, and a value for a range is a mean over photon energy.", "These are the figures of the magnetic order that is given, and can change much with that order. The plasma energy and colour can be far off if the moments are false. r²SCAN misplaces the f levels of La, so the transitions from or to them are unreliable.", "The lowest plasmon is taken as the first energy at which ε₁ rises through zero with an ε₂ under 2, or under 5 if that zero is sharp. The strongest peak of energy loss can lie far higher. Over 8 eV ε₁ often grazes zero, so the plasmon can be many eV wide, and another zero could have counted. Its energy hasn't been tested against measurement."], "caution": "The crystal's structure or ground state is in some doubt; see the notes after the results.", "values": {"unscreened_plasma_energy_of_free_electrons_eV": 2.67, "least_unscreened_plasma_energy_over_polarisations_eV": 2.04, "polarisation_of_plasmon_and_onset": "along b", "lowest_plasmon_eV": 12.48, "interband_onset_eV": null, "reflectance_percent": {"450 nm": 46, "550 nm": 48, "633 nm": 52, "650 nm": 53}, "permittivity_at_633_nm": {"ε1": -0.61, "ε2": 17}, "interband_ε2": {"0.5 eV": 56, "0.75 eV": 32, "1 eV": 28, "1.25 eV": 24, "1.5 eV": 25, "2 eV": 17, "3 eV": 13, "5 eV": 8.5}, "plasmonic_quality_−ε1/ε2_at_633_nm": 0.04, "colour_CIELAB": {"L*": 75, "a*": 2, "b*": 3, "C*": 3}, "sunlight_absorbed_by_an_opaque_piece_percent": 46, "daylight_through_a_10_nm_film_percent": 29, "width_of_hyperbolic_range_eV": 0.0, "absorption_of_a_small_sphere_in_water_um2_per_um3": {"400 to 700 nm": 17, "700 to 1350 nm": 5.5}, "mean_interband_ε2_from_800_to_2500_nm": 30}, "structure": {"cell": {"a": 4.588, "b": 6.669, "c": 9.16}, "sites": [["La", "2a", 0, 0, 0], ["La", "4j", 0.5, 0, 0.2947], ["Si", "4h", 0, 0.1849, 0.5]], "relaxed_in": "r²SCAN", "starting_structure": "a calculated one from the Alexandria database"}, "ground_state": {"method": "r²SCAN", "program": "dft", "energy_above_hull_meV_per_atom": 54, "magnetic_order": "ferromagnetic", "kind_of_order_is_decided_in_this_method": false}, "notes_on_the_results": {"notes": ["The free electrons' plasma energy is 2.67 eV (2.0 along a, 3.1 along b and 2.7 along c). The plasmon is given for light polarised along b, where the crystal conducts best. That polarisation's ε₁ first rises through zero at 2.50 eV, but with an ε₂ of 14 that is too damped to count as a plasmon. The lowest zero that is sharp, or has little loss, is the plasmon at 12.48 eV.", "For light polarised along b, the ε₂ of the transitions between bands is already over 1 at 0.3 eV, the lowest energy that is looked at, so no onset is given. A clear window, in which it stays under 1 just above the plasmon, is looked for only where the plasmon lies under 5 eV.", "At 633 nm, by axis, ε is 2.1 + 18i along a, −2.8 + 17i along b and −1.1 + 16i along c. Depending on the polarisation, it reflects 50% along a, 54% along b and 52% along c, a contrast of 4 points.", "The absorption of a small sphere of it in water has no strong, clear peak between 0.5 and 5 eV, but rises to 57 μm² per μm³ by 5 eV. The sphere's plasmon needs ε₁ near −3.5 and a small ε₂.", "From 0.43 eV to 2.50 eV, ε₁ is negative for one polarisation and positive for another, and that is the widest of several such stretches. But to count as hyperbolic it has to be larger in size than ε₂ in both, and no such range is 0.05 eV wide. Within that stretch it comes nearest at 0.78 eV, where ε is 9.1 + 25i along a, −14 + 36i along b and −7.2 + 36i along c.", "The remaining notes are on the crystal's structure and ground state.", "Another structure of this formula, one from the Materials Project in space group P4/mbm, lies 42 meV per atom below the crystal.", "The magnetic order is undecided, since the lowest states are too close to rank with confidence. DFT often gives a metal weak moments that the real one lacks, so this one's may not be real."]}, "run_times": {"this_property": ["r²SCAN single point with independent-particle optics (5 atoms, 768 k-points, 384-point k-mesh for the optics, 98 bands, k·p interpolation between the k-points, spin-polarised): 4.5 min on 4 vCPUs (Intel Xeon)."]}}